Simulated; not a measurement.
{"formula": "SnO", "space_group": "P4/nmm", "property": "a dopant's or impurity's charge states, levels and formation energy", "of": {"defect": "Na on Sn's site"}, "series": ["Guests on Sn's site in SnO (P4/nmm)", "Na on Sn's site in different crystals"], "results": {"r²SCAN+rVV10": {"method": {"name": "r²SCAN+rVV10 supercell at one k-point, searched from several starting structures in PBEsol, corrected for its size, and set against HSE06's band edges, with the energies of the states that are stable or nearly so from a larger supercell of 100 atoms at four k-points", "program": "VASP 6.6.1 for the supercells and the alignment of the band edges, and our DFT code for the host's permittivities, gap in HSE06 and competing phases, with our own scripts for the search, the relaxations and the size correction", "known_error": "As it's run here, 23 levels of single acceptors were 0.20 eV from measured ones on average, or 48% of their mean depth, and mostly too deep. It gave no value for 1 more, which may be the harder ones. For impurities of all sorts it missed our pass mark in Ge, since it lacked over a fifth of the levels and it often mistook the change from one guest to another: 29 levels were 24% of the gap off on average, and mostly too high. The tests of the method as it's run here weren't blind: the calculation, and our rules for which values count, were refined after results on those cases had been seen, though nothing was fitted to them. With earlier builds and no larger supercell, a blind test missed our pass mark on 15 acceptors, whose depths were 0.20 eV from measured ones on average (75% of the mean depth), and mostly too large. Formation energies were checked only for 8 interstitial 3d metals in Si, and were 0.43 eV (16%) from measured ones on average, and mostly too low.", "formation_energies": "They are VASP's, all raised by 0.05 eV, which is our DFT code's difference from it on single points at a charge of −1, each with its own elements. That is because VASP's PAW files here are lighter."}, "values": {"host_band_gap_in_HSE06_eV": 0.27, "stable_charges": [0, -1], "transition_levels": [{"charges": "0/-1", "rests_on": "a hydrogen-like model with r²SCAN's band mass", "above_valence_band_eV": 0.11, "below_conduction_band_eV": 0.16, "kind": "shallow acceptor"}], "formation_energy_with_fermi_level_at_valence_band_top_eV": {"0": 0.49, "-1": 0.6}, "formation_energy_with_fermi_level_in_mid_gap_eV": 0.46, "growth_for_these_energies": {"favours_the_defect": "most", "chemical_potentials_from_elements_at_0_K_eV": {"Na": -1.54, "Sn": 0.0}, "in_equilibrium_with": ["the phases into which the crystal would decompose, in its place", "elemental Sn", "solid SnO₂ from the Materials Project", "solid Na₂SnO₃ from the Materials Project"]}}, "bader_charges": {"method": "Bader's partition of r²SCAN+rVV10's density in our DFT code, on VASP's structures and spins, in units of e. They are usually much smaller than formal charges.", "by_the_cell's_charge": {"−1": {"guest": 0.86, "atom_that_it_replaces": 1.33, "nearest_neighbours": [{"element": "O", "count": 4, "mean_charge": -1.35, "in_the_perfect_crystal": -1.33}]}}}, "second_code": {"method": "Our DFT code repeated the stable states in r²SCAN+rVV10 as single points on VASP's structures and spins, with its own PAW files and its own energies of the elements. It then searched each for a lower electronic state, with the spin free and the atoms held. The structures, the band edges, any change in a larger supercell and any hydrogen-like estimate are taken from the first calculation, so those aren't checked.", "formation_energy_from_the_elements_in_mid_gap": {"VASP_eV": -1.14, "dft_eV": -1.08, "difference_as_percent": 4.7}, "search_by_charge": {"−1": "It found no state more than 0.05 eV lower."}}}, "HSE06": {"method": {"name": "HSE06 supercell at one k-point, with the atoms relaxed from where r²SCAN+rVV10 left them after a search in PBEsol, and corrected for its size, with r²SCAN+rVV10's changes of energy in a larger supercell of 100 atoms at four k-points", "program": "Our DFT code, after the semilocal runs in VASP 6.6.1, with our own scripts for the search, the relaxations and the size correction", "known_error": "As it's run here, 22 levels of single acceptors were 0.12 eV from measured ones on average, or 29% of their mean depth. It gave no value for 2 more, which may be the harder ones. For impurities of all sorts it missed our pass mark in Ge, since it lacked over a fifth of the levels and it often mistook the change from one guest to another: 30 levels were 24% of the gap off on average, and mostly too high. The tests of the method as it's run here weren't blind: the calculation, and our rules for which values count, were refined after results on those cases had been seen, though nothing was fitted to them."}, "values": {"host_band_gap_eV": 0.33, "stable_charges": [0, -1], "transition_levels": [{"charges": "0/-1", "rests_on": "a hydrogen-like model with r²SCAN's band mass", "above_valence_band_eV": 0.11, "below_conduction_band_eV": 0.22, "kind": "shallow acceptor"}]}}, "DD-RSH-CAM": {"method": {"name": "DD-RSH-CAM supercell at one k-point, with the atoms relaxed from where r²SCAN+rVV10 left them after a search in PBEsol, and corrected for its size, with r²SCAN+rVV10's changes of energy in a larger supercell of 100 atoms at four k-points", "program": "Our DFT code, after the semilocal runs in VASP 6.6.1, with our own scripts for the search, the relaxations and the size correction", "known_error": "As it's run here, 20 levels of single acceptors were 0.53 eV from measured ones on average, or 122% of their mean depth, and mostly too deep. We count that as a miss. It gave no value for 4 more, which may be the harder ones. For impurities of all sorts it missed our pass mark in Ge, since it lacked over a fifth of the levels and it often mistook the change from one guest to another: 30 levels were 23% of the gap off on average, and mostly too high. The tests of the method as it's run here weren't blind: the calculation, and our rules for which values count, were refined after results on those cases had been seen, though nothing was fitted to them."}, "values": {"host_band_gap_eV": 0.56, "stable_charges": [0, -1], "transition_levels": [{"charges": "0/-1", "rests_on": "a hydrogen-like model with r²SCAN's band mass", "above_valence_band_eV": 0.11, "below_conduction_band_eV": 0.45, "kind": "shallow acceptor"}]}}}, "agreement": "The functionals r²SCAN+rVV10, HSE06 and DD-RSH-CAM agree that this defect can turn negative (an acceptor level), and that it is stable at a charge of 0 and −1. A level counts here however deep it is, and needn't dope the crystal. The one level that can be compared is (0/−1): r²SCAN+rVV10, HSE06 and DD-RSH-CAM make it shallow by the same hydrogen-like model, and differ by 21% of the gap. These results aren't independent: the hybrids start from r²SCAN+rVV10's structures and spins, or from each other's, and try no other charge, and r²SCAN+rVV10 takes HSE06's band edges.", "formation_energy_from_the_elements_in_mid_gap": {"about": "The guest comes from its element at 0 K, and any atom that it replaces returns to its own, so no compound limits their chemical potentials. The Fermi level is in the middle of HSE06's gap, and each method has its own lowest charge there. The elements have r²SCAN's structures and magnetic orders in each method, but for weak moments and moves worth under 0.05 eV, and any change that r²SCAN found in a larger supercell is added in each. Unless it's noted otherwise, the r²SCAN and rev-vdW-DF2 values are VASP's, shifted by our DFT code's difference from it on single points in r²SCAN. The HSE06 value comes from the same code and supercells as its levels, with no dispersion forces. The rev-vdW-DF2 value comes from single points in VASP on r²SCAN's structures and spins, at each charge within 0.5 eV of the lowest in r²SCAN. HSE06's and rev-vdW-DF2's formation energies haven't been checked against measurements.", "r²SCAN+rVV10": {"program": "VASP, shifted towards our DFT code", "charge": -1, "energy_eV": -1.08}, "HSE06": {"program": "our DFT code", "charge": -1, "energy_eV": -1.2, "by_charge_with_fermi_level_at_valence_band_top_eV": {"−1": -1.03}}, "rev-vdW-DF2": {"program": "VASP, shifted towards our DFT code", "charge": -1, "energy_eV": -0.8}, "agreement": {"on_the_sign": "they agree", "spread_eV": 0.4, "spread_as_percent_of_the_mean_size": 39}}, "explaining_quantities": {"about": "These are for the first supercell, and the charges that came out stable, except those whose energy is only an estimate. Each functional relaxes from the last one's structure, and stops once it's predicted to gain under 8 meV more (16 in r²SCAN, after its first step), so distances may be a few hundredths of an Å off its own minimum, or still the last one's. One k-point can split bonds that should be equal, by as much as 6% for a soft centre in a narrow gap, and so a splitting of that size doesn't show a real distortion. A guest's move off its site may be false too. Orbitals are Kohn–Sham ones at the supercell's one k-point, which misses the band edges, and count from that functional's own valence-band top with no correction for the cell's charge, so they aren't transition levels. The nearest atoms needn't all be bonded.", "host_band_edges_on_r²SCAN+rVV10's_structure_with_the_mean_potentials_aligned": {"r²SCAN+rVV10": {"valence_band_top_eV": 0.0, "conduction_band_bottom_eV": 0.03}, "HSE06": {"valence_band_top_eV": -0.16, "conduction_band_bottom_eV": 0.11}}, "host_static_permittivity_in_r²SCAN_principal_values": [12.6, 22.2, 22.2], "r²SCAN+rVV10": {"moments_and_shares": "within VASP's atomic spheres", "nearest_atoms_of_the_replaced_atom_Å": {"O": [2.22, 2.22, 2.22, 2.22]}, "by_charge": {"-1": {"nearest_atoms_Å": {"O": [2.28, 2.28, 2.28, 2.29]}, "guest_off_its_site_Å": 0.15, "largest_move_of_a_host_atom_Å": 0.14, "the_cell's_moment_μB": 0, "highest_filled_orbital": {"eV": -0.25, "percent_on_the_guest": 0}, "lowest_empty_orbital": {"eV": 1.05, "percent_on_the_guest": 1}}}}, "HSE06": {"moments_and_shares": "Hirshfeld's and Voronoi's, in our DFT code", "nearest_atoms_of_the_replaced_atom_Å": {"O": [2.21, 2.21, 2.21, 2.21]}, "by_charge": {"-1": {"nearest_atoms_Å": {"O": [2.29, 2.29, 2.29, 2.29]}, "guest_off_its_site_Å": 0.14, "largest_move_of_a_host_atom_Å": 0.16, "the_cell's_moment_μB": 0, "highest_filled_orbital": {"eV": -0.28, "percent_on_the_guest": 1}, "lowest_empty_orbital": {"eV": 1.47, "percent_on_the_guest": 4}}}}, "DD-RSH-CAM": {"moments_and_shares": "Hirshfeld's and Voronoi's, in our DFT code", "nearest_atoms_of_the_replaced_atom_Å": {"O": [2.2, 2.2, 2.2, 2.2]}, "by_charge": {"-1": {"nearest_atoms_Å": {"O": [2.29, 2.29, 2.29, 2.29]}, "guest_off_its_site_Å": 0.14, "largest_move_of_a_host_atom_Å": 0.16, "the_cell's_moment_μB": 0, "highest_filled_orbital": {"eV": -0.28, "percent_on_the_guest": 1}, "lowest_empty_orbital": {"eV": 1.68, "percent_on_the_guest": 4}}}}}, "structure": {"host": {"relaxed_in": "r²SCAN+rVV10", "relaxed_by": "our DFT code", "origin_choice": 2, "cell": {"a": 3.795, "c": 4.767}, "sites": [["Sn", "2c", 0.25, 0.25, 0.2403], ["O", "2a", 0.75, 0.25, 0]], "starting_structure": "a measured one from the Crystallography Open Database"}, "defect_in_r²SCAN+rVV10": {"supercell_vectors_Å": [[7.589, -3.795, 4.767], [3.795, 7.589, -4.767], [-3.795, 7.589, 4.767]], "the_16_nearest_atoms_from_the_guest_by_charge_Å": {"-1": [["O", 2.01, 0.0, -1.07], ["O", -2.03, -0.01, -1.05], ["O", 0.01, 2.01, -1.08], ["O", -0.01, -2.02, -1.07], ["Sn", -1.87, 1.86, -2.14], ["Sn", 1.86, -1.87, -2.14], ["Sn", 1.87, 1.86, -2.14], ["Sn", -1.89, -1.88, -2.11], ["Sn", 1.86, 1.86, 2.63], ["Sn", 1.9, -1.85, 2.63], ["Sn", -1.87, -1.88, 2.63], ["Sn", -1.89, 1.87, 2.63], ["Sn", 3.76, 0.0, 0.13], ["Sn", 0.01, 3.77, 0.11], ["Sn", 0.0, -3.77, 0.13], ["Sn", -3.79, 0.01, 0.13]]}}}, "notes": {"on all the methods": ["Charges from +1 to −1 were calculated, in a supercell of 48 atoms whose images lie 9.7 Å apart. There, at one mean-value k-point, away from Γ, VASP relaxed 13 defect structures with PBEsol, and then, with r²SCAN+rVV10, the best at each charge that the defect held. A relaxation stops, often at its first step in the second functional, once it is predicted to gain under 4 meV more in the first or 8 meV in the second (16 after its first step), and that gain is counted. One that runs out of steps may have up to 50 meV left. The size correction (after Kumagai and Oba) uses a static permittivity of 13 to 22 by axis. That permittivity may not be converged. Of the structures in PBEsol, 4 began from random distortions, at a charge of −1. Where PBEsol left other forms near the best there, the lowest few were relaxed in r²SCAN+rVV10 too. That stage found no clearly lower state that is counted.", "Only the nearest neighbours are listed, so longer bonds may be left out.", "Every value leaves out spin–orbit coupling.", "The host was relaxed with its symmetry kept. On a coarser k-mesh that both codes took, VASP's gap with the supercell's PAW files differs from our DFT code's in HSE06 by +0.017 eV (+6.2%), and in DD-RSH-CAM by +0.030 eV (+8.4%).", "DD-RSH-CAM's share of exact exchange comes from the electronic permittivity in r²SCAN, and wasn't made self-consistent. Fitted to the screening in the random-phase approximation on r²SCAN's bands, its inverse range is 1.30 Å⁻¹.", "The search can still miss a lower structure. In 91 settled defects of a random sample, twelve further random starting structures at each charge that they held lowered the least energy at some Fermi level by over 0.1 eV in 11, in r²SCAN's first supercell. The median of those falls was 0.4 eV (17% of the gap), and the largest 1.9 eV. Counting unstable charges too, 27 of 424 states fell by over 0.1 eV. This record's values include no such further random structures.", "To scale any error here, 0.1 eV is 37% of this crystal's gap in HSE06. The tests and other runs of ours that the methods' notes cite mostly used earlier builds of the programs."], "on r²SCAN+rVV10": ["Aligned by the mean electrostatic potential, HSE06's valence-band top lies 0.16 eV below r²SCAN+rVV10's, and its conduction-band bottom 0.08 eV above r²SCAN+rVV10's, whose gap is 0.03 eV with the supercell's settings. Since its bands meet or nearly do, r²SCAN+rVV10's edges needn't be the same states as HSE06's, so whatever rests on them is rough. Unless it is said below, a deep level stays put while those edges move, so its depth changes by that edge's shift.", "With r²SCAN+rVV10, VASP also relaxed the states that are stable or nearly so in a larger supercell, of 100 atoms whose images lie 12.3 Å apart, and corrected them likewise. That changed their energies by +0.06 eV at −1. In that cell they and the perfect crystal were last relaxed with four k-points in place of one, which by itself changed their energies by up to 0.02 eV. The results include those changes, while the structures are the first cell's. Any other charge takes the change of the nearest one that was repeated. Counting from the valence-band top, the first cell alone gave (0/−1) shallow, about 0.11 eV from the valence-band top by a hydrogen-like model.", "The level (0/−1) is shallow: no deeper state of its hole was found by a search that began in PBEsol, and a hydrogen-like model with a calculated band mass of 2.6 free-electron masses binds it by roughly 0.11 eV.", "At a charge of −1, it has 4 O at 2.28 Å, where Sn had 4 O at 2.22 Å.", "These energies put the crystal 40 meV per atom above its competing phases of other formulas, so it is taken as level with them, which narrows the chemical potentials' range or fixes them.", "With the Fermi level at the valence-band top, the formation energy is 4.84 eV at a charge of +1. By these runs that charge is never stable, and in a larger cell the defect may not keep it.", "O₂ is taken as no richer than at 1000 K and 1 bar, and all else is at 0 K.", "The chemical potentials rest on energies at 0 K in r²SCAN+rVV10, by our DFT code, of the elements, the host and any competing phases, each relaxed within its symmetry and searched for lower magnetic states in small cells. Those phases were picked from lists of known and predicted crystals by earlier calculations and learned potentials' estimates, so one may have been missed. Unmeasured cells that seem to be only the host with a little of the guest weren't counted.", "The potentials depend on a compound of which our lists have no measured structure. If it isn't really so stable, the defect would usually cost less."], "on HSE06": ["Our DFT code then relaxed the perfect cell and three of the defect's structures in HSE06, on the same lattice but without dispersion forces. The perfect cell's atoms moved by up to 0.01 Å, which gained 0.05 eV, and the defect's structures were given the same moves beforehand. The valence-band top and the gap of 0.33 eV are HSE06's by our DFT code for the crystal's own cell, whose atoms were relaxed likewise, but on a k-mesh and with its symmetry kept. That widened the gap by 0.06 eV.", "At each structure's end our DFT code searched for a lower electronic state, with the net spin free. The atoms were held in that search, so it can miss a state that is lower only once they have moved. For the states that count it found none more than 0.03 eV lower.", "With r²SCAN+rVV10, VASP also relaxed the states that are stable or nearly so in a larger supercell, of 100 atoms whose images lie 12.3 Å apart, and corrected them likewise. That changed their energies by +0.06 eV at −1. In that cell they and the perfect crystal were last relaxed with four k-points in place of one, which by itself changed their energies by up to 0.02 eV. HSE06 wasn't run in that cell, and its energies at those charges are given the same changes. Any other charge takes the change of the nearest one that was repeated.", "As the Fermi level rises through the gap, the defect's charge goes from 0 to −1. (0/−1) is shallow: no deeper state of its hole was found, and a hydrogen-like model with a calculated band mass of 2.6 free-electron masses binds it by roughly 0.11 eV. No positive state was found to be stable in the gap.", "Counting from the valence-band top, the study from r²SCAN+rVV10's energies, in HSE06's gap of 0.27 eV on r²SCAN's structure, has (0/−1) shallow, about 0.11 eV from the valence-band top by a hydrogen-like model.", "At a charge of −1, it has 4 O at 2.29 Å, where Sn had 4 O at 2.21 Å.", "In HSE06 some of the charge is in a band at a charge of 0, so that state is left out.", "The defect's own relaxation in HSE06 gained 0.05 eV at +1 and 0.01 eV at −1.", "These further numbers aren't settled. A state at a charge of 0 isn't counted, since some of the charge is in a band. If it is counted, then by HSE06's own states, at +1, 0 and −1, (0/−1) lies 0.03 eV inside the valence band. The energy of so spread a hole depends on the cell. At its one k-point, the perfect crystal's highest filled level lies 0.27 eV below the valence-band top, and the hole gains up to 0.16 eV by exchange with itself.", "A shallow level's depth isn't the hybrid's own, since the model takes the mass and permittivity that the study in r²SCAN used."], "on DD-RSH-CAM": ["Our DFT code then relaxed the perfect cell and three of the defect's structures in DD-RSH-CAM, on the same lattice but without dispersion forces. The perfect cell's atoms moved by up to 0.03 Å, which gained 0.26 eV, and the defect's structures were given the same moves beforehand. The valence-band top and the gap of 0.56 eV are DD-RSH-CAM's by our DFT code for the crystal's own cell, whose atoms were relaxed likewise, but on a k-mesh and with its symmetry kept. That widened the gap by 0.20 eV. DD-RSH-CAM's share of exact exchange falls from 100% at short range to 13% at long range, which is the inverse of the crystal's electronic permittivity, and is half way between at 0.4 Å.", "At each structure's end our DFT code searched for a lower electronic state, with the net spin free. The atoms were held in that search, so it can miss a state that is lower only once they have moved. For the states that count it found none more than 0.03 eV lower.", "With r²SCAN+rVV10, VASP also relaxed the states that are stable or nearly so in a larger supercell, of 100 atoms whose images lie 12.3 Å apart, and corrected them likewise. That changed their energies by +0.06 eV at −1. In that cell they and the perfect crystal were last relaxed with four k-points in place of one, which by itself changed their energies by up to 0.02 eV. DD-RSH-CAM wasn't run in that cell, and its energies at those charges are given the same changes. Any other charge takes the change of the nearest one that was repeated.", "As the Fermi level rises through the gap, the defect's charge goes from 0 to −1. (0/−1) is shallow: no deeper state of its hole was found, and a hydrogen-like model with a calculated band mass of 2.6 free-electron masses binds it by roughly 0.11 eV. No positive state was found to be stable in the gap.", "Counting from the valence-band top, the study from r²SCAN+rVV10's energies, in HSE06's gap of 0.3 eV, has (0/−1) shallow, about 0.11 eV from the valence-band top by a hydrogen-like model.", "At a charge of −1, it has 4 O at 2.29 Å, where Sn had 4 O at 2.20 Å.", "In DD-RSH-CAM some of the charge is in a band at a charge of 0, so that state is left out.", "The defect's own relaxation in DD-RSH-CAM gained 0.09 eV at +1 and 0.01 eV at −1.", "These further numbers aren't settled. A state at a charge of 0 isn't counted, since some of the charge is in a band. If it is counted, then by DD-RSH-CAM's own states, at +1, 0 and −1, (0/−1) lies 0.09 eV above the valence-band top. The energy of so spread a hole depends on the cell. At its one k-point, the perfect crystal's highest filled level lies 0.26 eV below the valence-band top, and the hole gains up to 0.26 eV by exchange with itself.", "A shallow level's depth isn't the hybrid's own, since the model takes the mass and permittivity that the study in r²SCAN used. In our tests on oxides of Zn, Cd or main-group metals, DD-RSH-CAM's gap was usually wider than the measured one, in nine of them by 0.7 eV on average. So this gap may be too wide, and levels may lie nearer one edge or both than is given."]}, "run_times": ["HSE06 single point, with a search for lower states, in our DFT code (48 atoms): 192 s on 8 vCPUs (AMD EPYC).", "HSE06 relaxation, with a search for lower states, in our DFT code, 4 runs (48 atoms): 207 to 436 s each on 8 vCPUs (Intel Xeon).", "HSE06 band edges of the host in our DFT code (4 atoms): 5 s on 16 vCPUs (AMD EPYC).", "HSE06 relaxation of the host's own cell in our DFT code (4 atoms): 30 s on 8 vCPUs (Intel Xeon).", "HSE06 band edges of the host in our DFT code (4 atoms): 15 s on 8 vCPUs (AMD EPYC).", "DD-RSH-CAM single point, with a search for lower states, in our DFT code (48 atoms): 278 s on 8 vCPUs (AMD EPYC).", "DD-RSH-CAM relaxation, with a search for lower states, in our DFT code, 4 runs (48 atoms): 220 to 590 s each on 8 vCPUs (AMD EPYC, Intel Xeon).", "DD-RSH-CAM band edges of the host in our DFT code (4 atoms): 12 s on 16 vCPUs (AMD EPYC).", "DD-RSH-CAM relaxation of the host's own cell in our DFT code (4 atoms): 20 s on 8 vCPUs (AMD EPYC).", "DD-RSH-CAM band edges of the host in our DFT code (4 atoms): 45 s on 8 vCPUs (Intel Xeon).", "HSE06 single point of a reference in our DFT code, 2 runs (1 to 2 atoms): 18 to 22 s each on 8 vCPUs (AMD EPYC).", "r²SCAN+rVV10 single point, with a search for lower states, in our DFT code, 2 runs (48 atoms): 45 to 53 s each on 8 vCPUs (AMD EPYC, Intel Xeon).", "r²SCAN+rVV10 single point of a reference in our DFT code, 2 runs (1 to 2 atoms): 4 to 6 s each on 8 vCPUs (Intel Xeon)."]}